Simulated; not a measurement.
{"formula": "La5Co6", "space_group": "Cmmm", "property": "electric field gradients and quadrupole couplings", "method": {"name": "r²SCAN", "program": "dft", "known_error": "In our tests on 74 crystals, none a known magnet or with a U, 83 quadrupole couplings lay typically 10% from the measured ones, but small ones can be far off, and in four salts with nearly degenerate d orbitals Fe's Mössbauer splittings were mostly 1.6 to 3 times too large."}, "notes": ["The gradients are for atoms at rest. Vzz is the tensor's principal value of largest size. A coupling is the size of eQVzz/h, for the isotope's tabulated quadrupole moment Q (Stone, IAEA, INDC(NDS)-0833, 2021). A site's number counts its element's sites in the structure's order.", "The gradients are those of the magnetic state, whose order, uneven filling of the orbitals or slight distortion can give a site a gradient or an asymmetry that the structure's symmetry forbids. Where it makes a site's atoms differ, the largest is given. An NQR line leaves out the hyperfine field of that order, which would split it.", "The remaining notes are on the crystal's structure and ground state.", "r²SCAN puts the magnetic metals Cr, Fe and Co too low in energy beside many of their compounds, so one that has been made can seem unstable, most of all where that element is among its competing phases.", "r²SCAN can give a metal moments that are too large, or that the real one lacks, and can choose the wrong order."], "caution": "Some of these results are doubtful; see the notes after them.", "structure": {"cell": {"a": 3.956, "b": 31.01, "c": 4.186}, "sites": [["La", "2a", 0, 0, 0], ["La", "4i", 0, 0.3914, 0], ["La", "4j", 0, 0.1973, 0.5], ["Co", "4i", 0, 0.2674, 0], ["Co", "4j", 0, 0.0742, 0.5], ["Co", "4j", 0, 0.4619, 0.5]], "relaxed_in": "r²SCAN", "starting_structure": "a calculated one from the Alexandria database"}, "values": {"sites": {"La1": {"Vzz_1e21_V_per_m2": -8.47, "asymmetry": 0.04, "isotope": "139La", "quadrupole_coupling_size_MHz": 42.2, "highest_NQR_line_MHz": 9.04}, "La2": {"Vzz_1e21_V_per_m2": -4.13, "asymmetry": 0.88, "isotope": "139La", "quadrupole_coupling_size_MHz": 20.6, "highest_NQR_line_MHz": 4.04}, "La3": {"Vzz_1e21_V_per_m2": 4.08, "asymmetry": 0.76, "isotope": "139La", "quadrupole_coupling_size_MHz": 20.3, "highest_NQR_line_MHz": 4.09}, "Co1": {"Vzz_1e21_V_per_m2": -2.86, "asymmetry": 0.63, "Vzz_axis": "along b", "isotope": "59Co", "quadrupole_coupling_size_MHz": 29.1, "highest_NQR_line_MHz": 5.97}, "Co2": {"Vzz_1e21_V_per_m2": -2.23, "asymmetry": 0.03, "Vzz_axis": "along b", "isotope": "59Co", "quadrupole_coupling_size_MHz": 22.6, "highest_NQR_line_MHz": 4.85}, "Co3": {"Vzz_1e21_V_per_m2": 4.13, "asymmetry": 0.74, "Vzz_axis": "along c", "isotope": "59Co", "quadrupole_coupling_size_MHz": 42.0, "highest_NQR_line_MHz": 8.47}}}, "ground_state": {"method": "r²SCAN", "program": "dft", "energy_above_hull_meV_per_atom": 100, "magnetic_order": "antiferromagnetic"}, "notes_on_the_results": {"notes": ["By Löwdin's projections, Co1's d orbitals hold 7.82 electrons, and dxy + dx²−y² − (dxz + dyz)/2 − dz² is −0.10, with z along the axis of Vzz; Co2's d orbitals hold 7.82 electrons, and dxy + dx²−y² − (dxz + dyz)/2 − dz² is −0.10, with z along the axis of Vzz; Co3's d orbitals hold 7.81 electrons, and dxy + dx²−y² − (dxz + dyz)/2 − dz² is −0.02, with z along the axis of Vzz. These counts move charge from anions to cations, so they compare only between sites with like neighbours, and to about 0.03 electron. A positive imbalance makes Vzz more positive, but uneven p orbitals, which aren't counted, often outweigh it.", "At La1, La2 and La3, a coarser mesh of k-points may change the gradient by up to a quarter, or by 0.04 × 10²¹ V/m² where it is small.", "Where the asymmetry is near 1, Vzz's sign and axis say little.", "The remaining notes are on the crystal's structure and ground state.", "In its magnetic order, a distortion shifts atoms by up to 0.02 Å, which is averaged out in the structure that is given."]}, "run_times": {"this_property": ["r²SCAN single point with electric field gradients, 2 runs (22 atoms, spin-polarised): 4.4 min (270 k-points) and 5.9 min (480 k-points) on 16 vCPUs (AMD EPYC).", "r²SCAN single point (22 atoms, 270 k-points, spin-polarised): 4.5 min on 16 vCPUs (AMD EPYC).", "Together these used 4.0 vCPU-hours."]}}